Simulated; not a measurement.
{"formula": "LiPuBi", "space_group": "P6_3/mmc", "property": "band gap", "method": {"name": "HSE06, without phonons or spin–orbit coupling", "program": "dft", "known_error": "In our tests HSE06 closed several narrow gaps, of up to 0.3 eV, and an optical one of 0.75 eV. A zero can also be false where the real crystal has a lower symmetry."}, "notes": ["The remaining notes are on the crystal's structure and ground state.", "A partly filled 5f shell has several states in r²SCAN, and a calculation can end in one that is up to 0.1 eV per atom above the lowest, with another gap and another ranking of the magnetic orders. In our tests, r²SCAN's volumes for metals with moments on plutonium ran from 6% too small to 10% too large.", "The ground state's moments on plutonium are the spins alone, without the orbital moments that spin–orbit coupling brings. The real moments on plutonium, and their order, may be quite different, and in many such metals they vanish.", "DFT can miss strong correlation in the 5f bands of plutonium, so the real states at the Fermi level may be quite different.", "r²SCAN can give a metal moments that are too large, or that the real one lacks, and can choose the wrong order."], "caution": "Some of these results are doubtful; see the notes after them.", "structure": {"cell": {"a": 4.96, "c": 7.108}, "sites": [["Li", "2c", "1/3", "2/3", 0.25], ["Pu", "2a", 0, 0, 0], ["Bi", "2d", "1/3", "2/3", 0.75]], "relaxed_in": "r²SCAN", "starting_structure": "a calculated one from the Open Quantum Materials Database"}, "values": {"band_gap_eV": 0.0}, "ground_state": {"method": "r²SCAN", "program": "dft", "energy_above_hull_meV_per_atom": 0, "band_gap_eV": 0.0, "band_gap_with_spin_orbit_eV": 0.0, "magnetic_order": "ferromagnetic"}, "notes_on_the_results": {"notes": ["It isn't counted as a half-metal in HSE06: the minority spin has a gap of 0.10 eV, but the Fermi level lies at or beyond its upper edge.", "HSE06's state is the lower of two that were found with the d or f orbitals filled differently, by 37 meV per atom.", "The remaining notes are on the crystal's structure and ground state.", "Spin–orbit coupling takes the ground state's density of states at the Fermi level from 1.01 to 0.67 per eV per atom. So large a change may come from a sharp peak, and is then unreliable."]}, "run_times": {"this_property": ["HSE06 single point with band energies, 2 runs (6 atoms, 144 k-points, bands at 8 k-points, spin-polarised): 4.8 to 27 min each on 16 vCPUs.", "PBEsol+U single point, 4 runs (6 atoms, 18 k-points, spin-polarised): 9 to 26 s each on 4 vCPUs, summing to 58 s.", "PBEsol+U search for the lowest filling of the orbitals (6 atoms, 18 k-points, spin-polarised, light settings): 64 s on 4 vCPUs (AMD EPYC 9R45).", "Together these used 8.7 vCPU-hours."]}}